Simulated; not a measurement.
{"formula": "Tl3La2TbS6", "space_group": "C2/m", "property": "band gap", "method": {"name": "HSE06, without phonons or spin–orbit coupling, but for the values that name the coupling", "program": "our DFT code", "known_error": "In our tests on six semiconductors with 4f electrons in the core, HSE06's gap was narrower than the measured one, mostly an edge of absorption, by 0.35 eV on average and by up to 0.6."}, "notes": ["HSE06's band edges were sought on its k-mesh, at points where the ground state's bands lie at or near their edges, and where its own levels pointed to a narrower gap. So a place that symmetry doesn't fix is usually taken from those bands, and is only rough.", "Real 4f levels can lie within the gap, and absorb light below it.", "Coordinates of k are in the reciprocal axes of the conventional cell.", "The remaining notes are on the crystal's structure and ground state.", "Tb is calculated as trivalent, with its 4f electrons held in the core, so their moment and levels are left out. Its PAW file is pslibrary's, regenerated with an added f projector that was set by agreement with VASP.", "The ground state's values with spin–orbit coupling are our DFT code's without it, plus the changes that VASP finds in r²SCAN, since our DFT code can't add it with our PAW files that hold 4f electrons in the core."], "structure": {"cell": {"a": 7.228, "b": 12.51, "c": 7.772, "beta": 108.01}, "sites": [["Tl", "2a", 0, 0, 0], ["Tl", "4g", 0, 0.3326, 0], ["La", "4h", 0, 0.1666, 0.5], ["Tb", "2d", 0, 0.5, 0.5], ["S", "4i", 0.2486, 0, 0.7083], ["S", "8j", 0.2288, 0.3396, 0.7046]], "relaxed_in": "r²SCAN+rVV10", "starting_structure": "a calculated one from the Alexandria database"}, "values": {"band_gap_eV": 2.37, "gap_type": "indirect", "valence_top_at": "zone-boundary point k = (0, 0, 0.5)", "conduction_bottom_at": "near k = (0.64, 0, −0.57)", "least_direct_gap_eV": 2.73, "least_direct_gap_at": "zone-boundary point k = (0, 0, 0.5)", "band_gap_with_spin_orbit_eV": 2.32, "least_direct_gap_with_spin_orbit_eV": 2.65}, "ground_state": {"method": "r²SCAN+rVV10", "program": "our DFT code", "energy_above_hull_meV_per_atom": 13, "band_gap_eV": 2.0, "band_gap_with_spin_orbit_eV": 1.95, "magnetic_order_without_4f_moments": "none"}, "notes_on_the_results": {"notes": ["The gap with spin–orbit coupling is HSE06's, less the 0.05 eV that the coupling takes from the gap in VASP's r²SCAN on this structure. That is only an estimate. The least direct gap with it is estimated in the same way. The coupling can't be added in our DFT code, since our PAW files with 4f electrons in the core are only scalar-relativistic."]}, "run_times": {"this_property": ["Our DFT code, HSE06 single point with band energies (12 atoms, 30 k-points, bands at 8 k-points): 1.9 min on 16 vCPUs (AMD EPYC)."]}}